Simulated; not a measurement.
{"formula": "CoTiF6", "space_group": "R-3", "property": "orbital make-up of the electronic states", "method": {"name": "r²SCAN+U (U = 2.3 eV on Co and 1.4 eV on Ti), with Löwdin's projections of the states", "program": "our DFT code", "known_error": "In our tests on eleven compounds of Cr to Ni, VASP's U, which acts on other orbitals than our DFT code's, gave the d states 1 to 9 points more of the valence edge, in one made the lowest empty state another band's, and moved the d states' centre up by up to 0.4 eV and the anion's p down by up to 0.6 in the five where those were compared, while another choice of orbitals often changes a share by 10 to 60% of itself."}, "notes": ["Our DFT code projects the states on free atoms' orbitals, made orthogonal by Löwdin's method, and our own script averages over energy, so counts and shares are approximate.", "A shell's centre is the mean energy of the middle 80% of its filled states, over all its element's atoms, and its marks are the means around their 10% and 90% points. Its count includes its share of the bonds, so a formally empty shell has one too.", "What a shell has below the lowest energy that is counted, as in the 2s bands of N, O and F, is left out, so its count can be short.", "Energies are from the valence-band top, and states are counted down to −12 eV. A shell may have gaps between its marks, so its centre is a mean and needn't be a level. Weight in a distant band can pull a mark far out, and the centre too.", "The U lowers the filled states of the shell that it acts on and raises the empty ones, so these figures depend on its size.", "The shares of the highest filled and the lowest empty state are means over any states that are degenerate with them. Those within 0.3 eV can differ, since a flatter band nearby can outweigh that state.", "The rest of the states lies in shells that aren't named, such as most elements' outer s, or in no orbital, as between the atoms. Most metals' empty p shells aren't projected on, so their neighbours' counts and shares take in part of that weight.", "The remaining notes are on the crystal's structure and ground state.", "In our tests on five chlorides and bromides, the gap in r²SCAN with a U was up to 1.5 eV too narrow. We have tested no fluoride, whose gap may be several eV too narrow.", "r²SCAN+U can choose the wrong magnetic order, or give one to a crystal that really has none."], "caution": "The crystal's structure or ground state is in some doubt; see the notes after the results.", "structure": {"cell": {"a": 5.193, "c": 13.442}, "sites": [["Co", "3a", 0, 0, 0], ["Ti", "3b", 0, 0, 0.5], ["F", "18f", 0.0161, 0.4011, 0.2472]], "relaxed_in": "r²SCAN+U (U = 2.3 eV on Co and 1.4 eV on Ti)", "starting_structure": "a calculated one, made by putting other elements into a structure from the Materials Project or the Crystallography Open Database and relaxing it with the learned potential PET-OMat"}, "values": {"filled_shells": {"Co 3d": {"electrons_per_atom": 7.1, "centre_eV": -2.03, "lower_mark_eV": -5.4, "upper_mark_eV": -0.1}, "Ti 3d": {"electrons_per_atom": 1.7, "centre_eV": -4.98, "lower_mark_eV": -6.2, "upper_mark_eV": -3.1}, "F 2p": {"electrons_per_atom": 5.6, "centre_eV": -3.9, "lower_mark_eV": -5.7, "upper_mark_eV": -2.5}}, "shares_within_0.3_eV_of_the_valence_band_top_percent": {"Co 3d": 88, "F 2p": 11, "Ti 3d": 1}, "shares_within_0.3_eV_of_the_conduction_band_bottom_percent": {"Ti 3d": 81, "F 2p": 14, "Co 3d": 2, "the rest": 3}, "shares_of_the_highest_filled_state_percent": {"Co 3d": 86, "F 2p": 13}, "shares_of_the_lowest_empty_state_percent": {"Ti 3d": 76, "F 2p": 11, "Co 3d": 9, "the rest": 3}}, "ground_state": {"method": "r²SCAN+U", "program": "our DFT code", "energy_above_hull_meV_per_atom": 0, "magnetic_order": "antiferromagnetic"}, "notes_on_the_results": {"notes": ["The remaining notes are on the crystal's structure and ground state.", "The electrons with a U may settle in several states, and this is the lowest that a search found in this cell."]}, "run_times": {"this_property": ["Our DFT code, r²SCAN+U single point with density of states (16 atoms, 108 k-points, 1,183-point k-mesh for the density of states, spin-polarised): 64 s on 16 vCPUs (AMD EPYC)."]}}